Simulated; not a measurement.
{"property": "binding of a point defect to a dislocation", "host": "GaSb", "host_structure": "zinc-blende", "dislocation": "30° Shockley partial", "burgers_vector": "1/6⟨112⟩, 2.50 Å long", "line": "⟨110⟩", "glide_plane": "{111}", "core": "Sb core", "form": "glide set, with its core atoms paired along the line", "defect": "interstitial Li", "series": ["Interstitials at the 30° Shockley partial (Sb core) in GaSb, by defect", "Interstitial Li at the dislocations of GaSb, by dislocation"], "definition": "The defect's energy in the perfect crystal less that at its best place found at the core, each over the same cell without it, so that a positive value means attraction. The defect is defined by the atoms added and removed, and may take any shape. The main value has the Fermi level at the middle of each method's own gap, and on each side the charge that HSE06 makes stable there, among those found. The cores' own bands keep their filling.", "cell": "A periodic cell of 576 atoms, 17.3 Å long along the line, has two straight dislocations of opposite sign, joined by a ribbon of intrinsic stacking fault. Each lies 21 Å from the nearest other, and the cell was strained to cancel its mean stress, except along the line. The two cores are chemically unlike, and can carry opposite charges, which shifts each one's electrostatic potential. One dislocation takes the defect.", "method": "Plane-wave PAW DFT in our DFT code, at 0 K, with no vibrations or spin–orbit coupling. Every run has a cutoff of 330 eV (the middle of its fade, and below the program's default for many elements), with our DFT code's larger frozen core for Sb, and Gaussian smearing of 0.01 eV. r²SCAN relaxed the structures, at its own lattice. The values in HSE06 and a dielectric-dependent r²SCAN hybrid (6.4% exact exchange, which is 1/ε∞ in r²SCAN) are single points on those. Each supercell's energy follows our DFT code's search for lower electronic states, magnetic ones included. The reference is a perfect supercell of 576 atoms with the same length along the line. Forces are under 0.02 eV/Å, at the k-point (¼, ¼, ¼). Charged cells have Kumagai and Oba's correction, with r²SCAN's static permittivity (a mean of 16.8), and the two cells are aligned by the potential at the atoms farthest from the cores. A charge counts only where our own test finds its carriers bound to the defect, and not spread through the cell or along a core. A carrier that only a hybrid's own relaxation would trap is missed.", "search": "At the core the learned potential PET-MAD made 96 relaxations, from unlike hollows and other places and from random leaps. At each charge of the main search another learned potential relaxed 76 starts. In 120 more in all, the interstitial had changed places with a near atom. DFT relaxed 20 structures: the lowest of those, and at other charges its own lowest, and some for their likeness to the crystal's best. The perfect crystal was searched likewise, with 6 in DFT.", "known_errors": "This kind of calculation missed its small check against measurements. In Si, r²SCAN binds neutral O 44% and neutral B 90% more strongly than measured, and neutral Au 53% more weakly, though measurements average over sites. A weaker check of sites, mostly against images of nitride alloys, passed with 9 of 10: in eight cases in GaN, AlN and diamond (four from one experiment) r²SCAN puts the solute on the observed side of the core, as its size alone would, and in GaN it picks the dislocation that gathers more Al, but not the one that gathers more Mg. Binding energies in other hosts, and the charge levels, are unchecked. In 15 repeats, a cell with 1.8 times the atoms changed r²SCAN's binding by 0.025 eV (3%) on average, and by up to 0.08 eV (20%) for a charged dopant in GaAs. In 5, a longer line changed it by 0.016 eV (1%) on average. In 29 random cases, two searches from different seeds, one twice as wide and neither with exchanges of atoms, gave main values within 0.05 eV in 25. For a vacancy and an interstitial in SiC they differed by 0.6 and 0.7 eV (19 and 66%). In 6 cases the energy at some charge differed by over 0.1 eV, so the other charges and the levels are less sure. On 67 bindings in 14 semiconductors, r²SCAN in VASP differed by 0.024 eV (2%) on average, and at most by 0.18 eV (43%), for Cu in InP. That leaves out five in which VASP ended in another spin state, and those in which it gave no value. In 58 tests of r²SCAN, PBEsol and RPBE on small cells, these settings gave forces within 0.5% of those at 600 eV with the default cores.", "doubts": ["A charged defect's binding here includes the electrostatic potential of a charged line, which depends on the distance to the other core, and in a real crystal on its screening.", "Some of these results are doubtful; see the notes after them."], "charge": {"at_the_core": -1, "in_the_perfect_crystal": 1}, "binding_energy_eV": {"r²SCAN": 0.28, "HSE06": 0.2, "dielectric-dependent r²SCAN hybrid": 0.3}, "agreement": "All find attraction. They span 0.10 eV, or 38% of their mean size.", "by_charge": {"+3": {"r²SCAN at the core": "leaves holes in a band", "r²SCAN in the perfect crystal": "leaves holes in a band"}, "+1": {"r²SCAN at the core": "4 Ga + 6 Sb at 2.72–3.17 Å, 0.0 μB", "r²SCAN in the perfect crystal": "4 Ga + 6 Sb at 2.74–3.09 Å, 0.0 μB", "binding_eV": {"r²SCAN": -0.06, "HSE06": -0.06}}, "0": {"r²SCAN at the core": "leaves holes in a band", "r²SCAN in the perfect crystal": "leaves electrons in a band"}, "−1": {"r²SCAN at the core": "4 Sb + 5 Ga at 2.94–3.58 Å, 0.0 μB", "r²SCAN in the perfect crystal": "leaves electrons in a band"}, "−3": {"r²SCAN at the core": "4 Sb + 3 Ga at 2.60–3.24 Å, 0.0 μB, but not stable while the clean core is neutral, so the core itself may hold these carriers", "r²SCAN in the perfect crystal": "not calculated"}}, "charge_levels": {"about": "Transitions between the charges that count, in eV above the perfect crystal's valence edge, so with no shallow, hydrogen-like ones. HSE06 has only the charges that r²SCAN makes stable, or nearly so, in or near its gap, at the core or in the crystal. The core's are given only within the window in which the clean core stays neutral, as judged by the clean array's bands and by opening a bond to trap two carriers.", "r²SCAN": {"crystal's_gap": 0.42, "in_the_perfect_crystal": "none found", "window": [0.09, 0.36], "at_the_core": "none found", "binding_eV_with_the_Fermi_level_at_the_window's_ends": [0.04, 0.58]}, "HSE06": {"crystal's_gap": 0.78, "in_the_perfect_crystal": "none found", "window": [0.1, 0.65], "at_the_core": {"+1/−1": 0.25}, "binding_eV_with_the_Fermi_level_at_the_window's_ends": [-0.06, 0.73]}}, "by_place": {"about": "r²SCAN's binding at each unlike place that it relaxed, with the charge +1 there and in the perfect crystal. It leaves out 1 where the defect didn't hold that charge or the other dislocation changed, which may be lower.", "columns": ["x from the core's middle (Å)", "y", "the clean site's volume (% over the crystal's)", "nearest atoms", "binding (eV)"], "rows": [[-0.2, -6.4, -1.6, "4 Ga + 6 Sb at 2.72–3.17 Å", -0.06], [-4.8, 1.0, 2.5, "3 Ga + 6 Sb at 2.75–3.27 Å", -0.08], [-0.8, 4.4, 3.5, "4 Ga + 6 Sb at 2.72–3.36 Å", -0.08], [-4.9, 1.1, 0.2, "4 Ga + 5 Sb at 2.74–3.28 Å", -0.09], [2.3, -2.8, 1.4, "4 Ga + 6 Sb at 2.72–3.22 Å", -0.1], [2.3, -2.8, 0.6, "4 Ga + 6 Sb at 2.72–3.24 Å", -0.14]]}, "structures_in_r²SCAN": {"about": "Of the main states. Atoms are given in Å from the guest, with z along the line, and at the core y normal to {111}. The crystal's nearest neighbours are 2.66 Å apart. An interstitial's clean site is the six nearest atoms of the clean cell. A Löwdin charge depends on its basis, and suits only a comparison of the two places.", "clean_core": {"period_ang": 8.67, "in_8.67_ang_of_line": {"rings_of_3_4_5_or_7_atoms": {"5": 3}, "atoms_without_their_four_usual_neighbours": {"Sb bonded to 3 Ga and 1 Sb": 2}}, "shortest_and_longest_bonds_ang": {"Ga–Sb": [2.61, 2.76], "Sb–Sb": [2.93, 2.93]}, "least_and_greatest_bond_angle_deg": [92, 123]}, "at_the_core": {"ang_from_the_core's_middle": 1.5, "side": "the extra half-plane's (compressed)", "clean_site's_Voronoi_volume_percent_over_the_crystal's": 2.6, "electron's_potential_energy_at_the_clean_site_over_the_far_atoms'_eV": -0.19, "nearest_atoms": "4 Sb + 5 Ga at 2.94–3.58 Å", "host_atoms_that_moved_over_0.3_bonds": 2, "Lowdin_charge_e": 0.75, "moment_added_to_the_cell_muB": 0.0, "charge_correction_eV": 0.04, "atoms": ["Li 0.00 0.00 0.00", "Sb -0.29 0.35 -2.90", "Sb -0.12 0.37 2.94", "Ga 2.04 1.40 1.81", "Ga -0.20 -2.19 -2.20", "Ga -0.21 -2.18 2.26", "Sb 1.01 -3.03 0.01", "Ga -2.40 1.41 -1.71", "Sb 3.34 0.51 -0.35", "Ga 2.09 1.38 -2.56", "Sb -3.70 0.51 0.43", "Ga -2.47 1.43 2.61", "Ga 3.49 -2.14 -0.20", "Ga -3.87 -2.16 0.27", "Sb -2.67 -3.09 -1.94", "Sb 1.81 4.02 1.33", "Sb -2.10 4.05 -1.28", "Sb -2.68 -3.08 2.42"]}, "in_the_perfect_crystal": {"nearest_atoms": "4 Ga + 6 Sb at 2.74–3.09 Å", "host_atoms_that_moved_over_0.3_bonds": 0, "Lowdin_charge_e": 0.75, "moment_added_to_the_cell_muB": 0.0, "charge_correction_eV": 0.04, "atoms": ["Li 0.00 0.00 0.00", "Ga -2.58 -0.92 -0.01", "Ga 1.30 -0.92 2.23", "Ga 0.01 2.75 -0.01", "Ga 1.30 -0.92 -2.25", "Sb -1.25 -1.78 2.17", "Sb -2.51 1.78 -0.01", "Sb 1.27 1.78 2.17", "Sb -1.25 -1.78 -2.19", "Sb 1.27 1.78 -2.19", "Sb 2.52 -1.78 -0.01"]}}, "notes_on_the_results": {"doubts": ["Our DFT code warned of gap_may_close in HSE06 and the dielectric-dependent r²SCAN hybrid."]}, "run_times": ["r²SCAN relaxation of the host alone in the dipole's cell, with a search for lower electronic states, in our DFT code (576 atoms): 65 s on one H100.", "a search of a defect's sites and shapes, with the learned potential PET-MAD, 2 runs (576 atoms): 221 to 318 s each on 16 vCPUs (AMD EPYC).", "r²SCAN relaxation of the defect in the dipole's cell, with a search for lower electronic states, in our DFT code, 20 runs (577 atoms): 59 to 131 s each on one H100.", "relaxations with a learned potential, and not DFT, 12 runs (577 atoms): 3 to 19 s each on one shared H100.", "r²SCAN relaxation of the host after the guest has left, in the dipole's cell, with a search for lower electronic states, in our DFT code, 4 runs (576 atoms): 65 to 75 s each on one H100.", "HSE06 single point of the defect in the dipole's cell, with a search for lower electronic states, in our DFT code, 3 runs (577 atoms): 130 to 151 s each on one H100.", "HSE06 single point of the host alone in the dipole's cell, with a search for lower electronic states, in our DFT code (576 atoms): 136 s on one H100.", "r²SCAN relaxation of carriers that the clean core traps, in the dipole's cell, with a search for lower electronic states, in our DFT code, 2 runs (576 atoms): 65 to 72 s each on one H100.", "HSE06 single point of carriers that the clean core traps, in the dipole's cell, with a search for lower electronic states, in our DFT code (576 atoms): 144 s on one H100.", "dielectric-dependent r²SCAN hybrid single point of the defect in the dipole's cell, with a search for lower electronic states, in our DFT code (577 atoms): 179 s on one H100.", "dielectric-dependent r²SCAN hybrid single point of the host alone in the dipole's cell, with a search for lower electronic states, in our DFT code (576 atoms): 178 s on one H100.", "r²SCAN relaxation of the host alone in the perfect supercell, with a search for lower electronic states, in our DFT code (576 atoms): 57 s on one H100.", "r²SCAN relaxation of the defect in the perfect supercell, with a search for lower electronic states, in our DFT code, 6 runs (577 atoms): 59 to 136 s each on one H100.", "HSE06 single point of the defect in the perfect supercell, with a search for lower electronic states, in our DFT code (577 atoms): 143 s on one H100.", "HSE06 single point of the host alone in the perfect supercell, with a search for lower electronic states, in our DFT code (576 atoms): 136 s on one H100.", "dielectric-dependent r²SCAN hybrid single point of the defect in the perfect supercell, with a search for lower electronic states, in our DFT code (577 atoms): 158 s on one H100.", "dielectric-dependent r²SCAN hybrid single point of the host alone in the perfect supercell, with a search for lower electronic states, in our DFT code (576 atoms): 161 s on one H100."]}